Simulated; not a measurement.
{"formula": "SrZnPu2N4", "space_group": "Cmcm", "property": "magnetic ground state among collinear orders", "method": {"name": "r²SCAN", "program": "dft", "known_error": "On compounds of Ce, Yb and the actinides in our tests, it told rightly whether a magnet has a net moment or is an antiferromagnet in 29 of 41, and gave moments to 30 of 43 that have no magnetic order."}, "notes": ["The moments are spins alone, and a site's is that within a sphere whose radius is about 0.4 of its atom's shortest bond.", "A label such as N1 counts that element's sites, in the structure's order.", "A partly filled 5f shell has several states in r²SCAN, and a calculation can end in one that is up to 0.1 eV per atom above the lowest, with another gap and another ranking of the magnetic orders.", "The moments on plutonium are the spins alone, without the orbital moment, which opposes the spin and is usually as large or larger. The real moments on plutonium, and their order, may be quite different, or they may vanish.", "r²SCAN puts the filled 5f levels of plutonium too high and the empty ones too low, so the real gap may be much wider than r²SCAN's. Spin–orbit coupling, which is left out, splits the 5f bands of plutonium, and may change the band gap markedly."], "caution": "Some of these results are doubtful; see the notes after them.", "values": {"magnetic_order": "ferromagnetic", "kind_of_order_is_decided_in_this_method": true, "net_moment_μB_per_formula_unit": 8.0, "magnetisation_T": 0.78, "site_moments_μB": {"Pu": 3.67, "N1": -0.2, "N2": -0.11, "N3": -0.13}, "list_of_orders": [{"order": "parallel spins", "energy_meV_per_magnetic_atom": 0}, {"order": "spins opposed in none of the Pu–Pu pairs at 3.30 Å, none at 3.51 Å, all at 4.60 Å and none at 4.84 Å", "energy_meV_per_magnetic_atom": 13.5}, {"order": "spins opposed in all of the Pu–Pu pairs at 3.30 Å, none at 3.51 Å, none at 4.60 Å and all at 4.84 Å", "energy_meV_per_magnetic_atom": 24}, {"order": "spins opposed in all of the Pu–Pu pairs at 3.30 Å, none at 3.51 Å, all at 4.60 Å and all at 4.84 Å", "energy_meV_per_magnetic_atom": 35}]}, "structure": {"cell": {"a": 3.536, "b": 11.629, "c": 11.694}, "sites": [["Sr", "4c", 0, 0.0994, 0.25], ["Zn", "4c", 0, 0.8325, 0.25], ["Pu", "8f", 0, 0.3688, 0.0534], ["N", "4a", 0, 0, 0], ["N", "4c", 0, 0.4289, 0.25], ["N", "8f", 0, 0.2559, 0.6058]], "relaxed_in": "r²SCAN", "starting_structure": "a calculated one from the Alexandria database"}, "ground_state": {"method": "r²SCAN", "program": "dft", "energy_above_hull_meV_per_atom": null}, "notes_on_the_results": {"notes": ["By their coarse meshes of k-points, the list's energies can be several meV off.", "The pairs that N bridges at over 140° are Pu–N–Pu at 4.60 Å (146°) and 4.84 Å (180°).", "This is the lowest state found from 12 collinear starts. The list's distances and energies, per Pu, are from rougher runs with fewer k-points, on the structure relaxed from parallel spins. With the two compared states relaxed and with the full k-points, the best other state lies 13.4 meV per Pu higher. The list leaves out further states, from +57 up.", "An order of the f orbitals shifts atoms by up to 0.04 Å, which is averaged out in the structure that is given. Before that averaging, Pu has 6 N at 2.28 to 2.46 Å.", "The f electrons can settle in several states here, and a plain start needn't reach the lowest. So after a first relaxation and search of the magnetic orders, the DFT code searched for it, on coarse settings and with no symmetry imposed. The r²SCAN structure and order were then found again, starting from that search's orbitals, which may have less symmetry than the structure that is given. A lower state may still exist, as in a larger cell. The starts and orders that this record tells of are the second search's. Each search of the orbitals was also tried with a negligible U, of 10⁻⁶ eV, which can change where it ends. The crystal isn't compared with competing phases, since their orbitals weren't searched in that way. The ground state wasn't run with spin–orbit coupling, since such a run can't be started from chosen orbitals here."]}}